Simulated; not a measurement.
{"layers_of": "CH2CHCH2", "formula": "C3H5", "series": "Only the coverage changes.", "face": "Pt(111)", "about": "Part of a network of reactions for the thermal atomic layer deposition of Pt on itself. The slab was cut from the crystal at rev-vdW-DF2's lattice (a = 3.954 Å), and is 6.8 Å thick, with its lowest 50% of atoms held. In rev-vdW-DF2's tests of this slab with Cl, CO and an adatom, a finer k-mesh than the energies' moved an energy of adsorption by up to 0.02 eV (1.5%), a wider cell (where the site was the same) by 0.03 eV (1.7%), and more held layers by 0.04 eV (2.7%), where the percentages are of those energies' mean size.", "method": "Plane-wave PAW DFT in our DFT code. rev-vdW-DF2 made the structures and vibrations, from starts that learned potentials proposed, and r²SCAN+rVV10, optB88-vdW and RPBE are single points on those structures. optB88-vdW is close kin to rev-vdW-DF2, so their agreement shows little. RPBE has no dispersion, so it binds large fragments too weakly, to the slab and to each other. A star marks what is adsorbed. Energies are electronic, with no zero-point energy unless they say so. PET-MAD ran with D3 dispersion. The slab is Pt76, with its lowest 38 atoms held, in a cell of 1.29 nm² by 25 Å, with a dipole correction. Its k-mesh is 2×2 shifted for structures and 3×3 shifted for energies, which are extrapolated from a Gaussian smearing of 0.2 eV. Each energy had a search for lower electronic states. rev-vdW-DF2's also tested for a magnet, and the other methods have spin only where it found one. Each layer is the lowest that was found with every copy whole and touching the slab, and with no atom of the slab over about 1.8 Å from its site. It has to repeat with the cell, so an order that doesn't fit is missed. Copies may not come within bonding distance, of about 1.25 single bonds, except by metal, Si or B atoms, or as bare P. Nothing here tests a layer against breaking up, or against a compound of the film.", "known_errors": ["Against 9 binding energies of H, O and small molecules on Ru, Rh and Ir, derived from measurements, the mean absolute error was 0.33 eV (29% of the mean size) in rev-vdW-DF2, 0.49 (43%) in r²SCAN+rVV10, 0.33 (29%) in optB88-vdW and 0.29 (25%) in RPBE. In rev-vdW-DF2, all of them were too strong. RPBE's error is mostly that of NH₃ and two alkanes, which it binds too weakly or not at all. In rev-vdW-DF2, 7 differences between them of over 0.2 eV (0.61 on average) were 25% off, and 100% had the right sign. So rev-vdW-DF2 missed our pass mark (0.2 eV and 25%, with differences under 50% off and 85% right in sign). Trends between faces are barely tested. No measured case had a halogen, a precursor or a large ligand, or was on Mo or a compound.", "Against the 7 densest layers seen in vacuum on Ru and Rh, the mean absolute error was 0.10 of a layer (17% of the mean size) in rev-vdW-DF2, 0.14 (23%) in r²SCAN+rVV10, 0.10 (17%) in optB88-vdW and 0.08 (14%) in RPBE. Ours end where one more molecule binds by under 30 kT, partly at assumed temperatures, and Cl's and Br's were 56% and 31% too dense in rev-vdW-DF2, though slow sticking may limit the measured ones. Against 2 measured falls of binding with coverage on Ru, the mean absolute error was 0.18 eV (41% of the mean size) in rev-vdW-DF2, 0.15 (34%) in r²SCAN+rVV10, 0.18 (40%) in optB88-vdW and 0.07 (16%) in RPBE. So rev-vdW-DF2 met our pass mark (20% in the layers, and 0.2 eV and 50% in the falls). No measured case was of a large ligand, or on Mo or a compound.", "For 42 random fragments and faces, a search twice as long from another seed differed by 0.010 eV a copy on average over 216 counts (4% of their mean change with coverage), and 0.24 at worst, where no atom of the slab had moved by over 0.8 Å. Where one had, it was 0.037 eV a copy on average over 69 counts (11% of their mean change with coverage), and 0.23 at worst.", "In 54 random cases with no spin in the narrower cells, VASP's r²SCAN+rVV10 gave the changes in a copy's mean energy with coverage within 0.011 eV of this program's on average (2.4% of their mean size), and 0.05 eV at worst."], "search": "At each count the learned potential PET-MAD began 80 to 128 relaxations, of ordered and random arrangements and of changes to the lowest. Another learned potential also ranked the lowest, with short anneals. DFT relaxed up to 4 of each count, and a lower one may exist.", "reaction": "3 CH4(g) → CH2CHCH2* + 3.5 H2(g)", "how_to_read": "A further copy's energy is the mean for those added since the row before. Structures have z from the clean slab's highest atom, and leave out H. Distances between copies leave out H.", "clean_face_in_rev-vdW-DF2": {"sides_Å": [[12.19, 0.0], [-6.09, 10.55]], "repeats_of_its_smallest_cell": 19, "work_function_eV": 5.95, "highest_atoms_Å": "Pt -1.60 6.85 -2.30; Pt -1.92 9.63 -2.30; Pt 1.61 0.18 -2.30; Pt 1.29 2.96 -2.30; Pt 0.96 5.74 -2.30; Pt 0.64 8.51 -2.30; Pt 3.85 1.85 -2.30; Pt 3.53 4.63 -2.30; Pt 3.21 7.40 -2.30; Pt 2.89 10.18 -2.30; Pt 6.42 0.74 -2.30; Pt 6.10 3.52 -2.30; Pt 5.78 6.29 -2.30; Pt 5.45 9.07 -2.30; Pt 8.66 2.40 -2.30; Pt 8.34 5.18 -2.30; Pt -4.17 7.96 -2.30; Pt 11.23 1.29 -2.30; Pt -1.28 4.07 -2.30; Pt -3.20 6.67 0.00; Pt -3.52 9.45 0.00; Pt 0.01 0.00 0.00; Pt -0.31 2.78 0.00; Pt -0.63 5.56 0.00; Pt -0.96 8.34 0.00; Pt 2.25 1.67 0.00; Pt 1.93 4.45 0.00; Pt 1.61 7.23 0.00; Pt 1.29 10.01 0.00; Pt 4.82 0.56 0.00; Pt 4.50 3.34 0.00; Pt 4.18 6.12 0.00; Pt 3.86 8.89 0.00; Pt 7.06 2.23 0.00; Pt 6.74 5.01 0.00; Pt 6.42 7.78 0.00; Pt 9.63 1.12 0.00; Pt 9.31 3.89 0.00"}, "layers": [{"copies": 1, "per_nm²": 0.8, "each_further_copy_eV": {"rev-vdW-DF2": 1.64, "r²SCAN+rVV10": 1.7, "optB88-vdW": 1.67, "RPBE": 2.94, "range": "1.30 eV, 65% of their mean size (0.06 eV without RPBE)", "signs": "agree"}, "in_rev-vdW-DF2": {"copies_by_their_bonds": {"C to 1 Pt (×3)": 1}, "bonds_to_the_slab_Å": {"C–Pt": "2.10 to 2.19"}, "mean_bader_charge_e": 0.08, "work_function_eV": 5.31, "largest_move_of_a_slab_atom_Å": 0.17, "structure_Å": "C 9.52 3.36 2.13; C 9.00 1.97 2.11; C 7.52 1.88 2.14"}}, {"copies": 2, "per_nm²": 1.6, "each_further_copy_eV": {"rev-vdW-DF2": 1.77, "r²SCAN+rVV10": 1.83, "optB88-vdW": 1.8, "RPBE": 3.09, "range": "1.32 eV, 62% of their mean size (0.06 eV without RPBE)", "signs": "agree"}, "mean_of_all_copies_eV": {"rev-vdW-DF2": 1.7, "r²SCAN+rVV10": 1.77, "optB88-vdW": 1.73, "RPBE": 3.02}, "in_rev-vdW-DF2": {"copies_by_their_bonds": {"C to 1 Pt (×3)": 2}, "bonds_to_the_slab_Å": {"C–Pt": "2.10 to 2.19"}, "to_the_nearest_other_copy_Å": "3.96", "mean_bader_charge_e": 0.03, "work_function_eV": 4.84, "largest_move_of_a_slab_atom_Å": 0.17, "structure_Å": "C 9.52 3.33 2.13; C 8.99 1.95 2.10; C 7.51 1.86 2.13; C -5.41 8.25 2.12; C -3.95 8.50 2.10; C -3.12 7.27 2.13"}}, {"copies": 3, "per_nm²": 2.3, "each_further_copy_eV": {"rev-vdW-DF2": 1.85, "r²SCAN+rVV10": 1.92, "optB88-vdW": 1.88, "RPBE": 3.21, "range": "1.36 eV, 61% of their mean size (0.07 eV without RPBE)", "signs": "agree"}, "mean_of_all_copies_eV": {"rev-vdW-DF2": 1.75, "r²SCAN+rVV10": 1.82, "optB88-vdW": 1.78, "RPBE": 3.08}, "in_rev-vdW-DF2": {"copies_by_their_bonds": {"C to 1 Pt (×3)": 3}, "bonds_to_the_slab_Å": {"C–Pt": "2.10 to 2.18"}, "to_the_nearest_other_copy_Å": "3.95 to 3.96", "mean_bader_charge_e": -0.01, "work_function_eV": 4.49, "largest_move_of_a_slab_atom_Å": 0.15, "structure_Å": "C 9.53 3.33 2.12; C 9.01 1.94 2.09; C 7.53 1.85 2.12; C -5.39 8.26 2.12; C -3.93 8.50 2.09; C -3.12 7.26 2.12; C 3.91 3.41 2.12; C 2.96 4.56 2.09; C 3.63 5.88 2.12"}}, {"copies": 4, "per_nm²": 3.1, "each_further_copy_eV": {"rev-vdW-DF2": 1.96, "r²SCAN+rVV10": 2.04, "optB88-vdW": 1.98, "RPBE": 3.48, "range": "1.52 eV, 64% of their mean size (0.08 eV without RPBE)", "signs": "agree"}, "mean_of_all_copies_eV": {"rev-vdW-DF2": 1.81, "r²SCAN+rVV10": 1.87, "optB88-vdW": 1.83, "RPBE": 3.18}, "in_rev-vdW-DF2": {"copies_by_their_bonds": {"C to 1 Pt (×3)": 4}, "bonds_to_the_slab_Å": {"C–Pt": "2.10 to 2.18"}, "to_the_nearest_other_copy_Å": "3.56 to 3.63", "mean_bader_charge_e": -0.04, "work_function_eV": 4.28, "largest_move_of_a_slab_atom_Å": 0.16, "structure_Å": "C 1.53 9.48 2.10; C 1.04 8.08 2.08; C -0.44 7.97 2.11; C -3.86 6.76 2.11; C -4.79 7.93 2.08; C -4.09 9.24 2.11; C 4.39 5.58 2.11; C 3.88 4.19 2.09; C 2.40 4.10 2.12; C -2.98 3.29 2.12; C -2.15 2.06 2.09; C -0.69 2.34 2.11"}}, {"copies": 5, "per_nm²": 3.9, "each_further_copy_eV": {"rev-vdW-DF2": 2.58, "r²SCAN+rVV10": 2.66, "optB88-vdW": 2.63, "RPBE": 4.39, "range": "1.81 eV, 59% of their mean size (0.08 eV without RPBE)", "signs": "agree"}, "mean_of_all_copies_eV": {"rev-vdW-DF2": 1.96, "r²SCAN+rVV10": 2.03, "optB88-vdW": 1.99, "RPBE": 3.42}, "in_rev-vdW-DF2": {"copies_by_their_bonds": {"C to 1 Pt (×3)": 5}, "bonds_to_the_slab_Å": {"C–Pt": "2.08 to 2.20"}, "to_the_nearest_other_copy_Å": "3.21 to 3.46", "mean_bader_charge_e": -0.08, "work_function_eV": 4.2, "largest_move_of_a_slab_atom_Å": 0.24, "structure_Å": "C -3.96 6.82 2.11; C -4.88 7.98 2.06; C -4.15 9.28 2.08; C 9.32 3.29 2.14; C 10.14 2.05 2.09; C 11.60 2.32 2.09; C 4.42 5.60 2.08; C 3.99 4.18 2.04; C 2.52 3.97 2.08; C 1.31 7.43 2.11; C -0.18 7.40 2.11; C -0.68 6.01 2.12; C 4.98 0.89 2.08; C 6.42 1.28 2.09; C 7.29 0.09 2.14"}}, {"copies": 6, "per_nm²": 4.7, "each_further_copy_eV": {"rev-vdW-DF2": 3.65, "r²SCAN+rVV10": 3.69, "optB88-vdW": 3.7, "RPBE": 5.56, "range": "1.91 eV, 46% of their mean size (0.05 eV without RPBE)", "signs": "agree"}, "mean_of_all_copies_eV": {"rev-vdW-DF2": 2.24, "r²SCAN+rVV10": 2.31, "optB88-vdW": 2.28, "RPBE": 3.78}, "in_rev-vdW-DF2": {"copies_by_their_bonds": {"C to 1 Pt (×3)": 6}, "bonds_to_the_slab_Å": {"C–Pt": "2.07 to 2.28"}, "to_the_nearest_other_copy_Å": "3.13 to 3.26", "mean_bader_charge_e": -0.09, "work_function_eV": 4.01, "largest_move_of_a_slab_atom_Å": 0.27, "structure_Å": "C 1.10 7.75 2.12; C -0.34 7.46 2.16; C -1.38 8.41 2.30; C 6.82 8.33 2.32; C 5.46 7.96 2.27; C 4.29 8.84 2.18; C 2.14 4.67 2.06; C 3.57 5.05 2.11; C 4.42 3.83 2.13; C -0.28 2.30 2.07; C 0.44 1.01 2.06; C 1.92 1.12 2.09; C 7.31 5.25 2.10; C 8.73 5.65 2.05; C 9.60 4.45 2.02; C 5.96 0.86 2.07; C 7.18 1.70 1.96; C 8.53 1.06 2.05"}}, {"copies": 7, "per_nm²": 5.4, "each_further_copy_eV": {"rev-vdW-DF2": 3.87, "r²SCAN+rVV10": 4.24, "optB88-vdW": 3.67, "RPBE": 4.87, "range": "1.20 eV, 29% of their mean size (0.57 eV without RPBE)", "signs": "agree"}, "mean_of_all_copies_eV": {"rev-vdW-DF2": 2.47, "r²SCAN+rVV10": 2.58, "optB88-vdW": 2.48, "RPBE": 3.93}, "in_rev-vdW-DF2": {"copies_by_their_bonds": {"C to 1 Pt (×3)": 5, "C to 1 Pt": 2}, "bonds_to_the_slab_Å": {"C–Pt": "2.08 to 2.19"}, "to_the_nearest_other_copy_Å": "3.05 to 3.24", "mean_bader_charge_e": -0.08, "work_function_eV": 4.21, "largest_move_of_a_slab_atom_Å": 0.34, "structure_Å": "C 1.14 7.77 2.02; C -0.32 7.56 2.04; C -0.65 6.11 2.08; C 2.73 -1.12 2.43; C 2.16 -0.14 3.37; C 2.80 0.35 4.44; C 8.98 -0.49 4.29; C 8.77 0.33 3.25; C 9.83 0.83 2.36; C 8.82 3.93 2.08; C 7.78 4.97 2.04; C 8.30 6.34 2.07; C 5.01 3.07 2.05; C 6.06 2.03 2.02; C 5.44 0.68 2.05; C 4.21 6.62 2.05; C 4.36 8.09 1.99; C 5.77 8.49 2.04; C 2.14 4.08 2.04; C 1.69 2.68 2.04; C 0.23 2.53 2.09"}}, {"copies": 8, "per_nm²": 6.2, "each_further_copy_eV": {"rev-vdW-DF2": 5.04, "r²SCAN+rVV10": 5.42, "optB88-vdW": 4.79, "RPBE": 6.08, "range": "1.29 eV, 24% of their mean size (0.63 eV without RPBE)", "signs": "agree"}, "mean_of_all_copies_eV": {"rev-vdW-DF2": 2.8, "r²SCAN+rVV10": 2.94, "optB88-vdW": 2.77, "RPBE": 4.2}, "in_rev-vdW-DF2": {"copies_by_their_bonds": {"C to 1 Pt (×3)": 4, "C to 1 Pt": 4}, "bonds_to_the_slab_Å": {"C–Pt": "2.07 to 2.16"}, "to_the_nearest_other_copy_Å": "2.91 to 3.22", "mean_bader_charge_e": -0.07, "work_function_eV": 4.24, "largest_move_of_a_slab_atom_Å": 0.4, "structure_Å": "C 5.10 3.04 2.05; C 6.12 1.98 1.98; C 5.47 0.65 2.00; C 4.22 6.77 2.01; C 4.41 8.23 1.94; C 5.82 8.60 1.99; C -0.08 2.40 2.40; C -0.82 3.09 3.48; C -1.30 2.51 4.59; C 8.92 -0.60 4.31; C 8.62 0.17 3.25; C 9.62 0.75 2.34; C 1.12 7.87 1.99; C -0.33 7.62 2.02; C -0.59 6.17 2.09; C 2.51 4.29 2.48; C 1.85 4.82 3.69; C 2.44 5.61 4.61; C -3.35 9.57 2.31; C -3.81 10.76 3.04; C -4.55 10.72 4.16; C 8.72 4.03 2.08; C 7.71 5.10 2.02; C 8.33 6.44 2.04"}}, {"copies": 9, "per_nm²": 7.0, "each_further_copy_eV": {"rev-vdW-DF2": 5.27, "r²SCAN+rVV10": 5.72, "optB88-vdW": 4.99, "RPBE": 6.18, "range": "1.19 eV, 21% of their mean size (0.73 eV without RPBE)", "signs": "agree"}, "mean_of_all_copies_eV": {"rev-vdW-DF2": 3.07, "r²SCAN+rVV10": 3.25, "optB88-vdW": 3.01, "RPBE": 4.42}, "in_rev-vdW-DF2": {"copies_by_their_bonds": {"C to 1 Pt": 6, "C to 1 Pt (×3)": 3}, "bonds_to_the_slab_Å": {"C–Pt": "2.07 to 2.18"}, "to_the_nearest_other_copy_Å": "2.90 to 3.14", "mean_bader_charge_e": -0.06, "work_function_eV": 4.23, "largest_move_of_a_slab_atom_Å": 0.4, "structure_Å": "C 1.36 7.73 1.91; C -0.10 7.75 1.97; C -0.69 6.41 2.11; C 6.51 2.58 2.00; C 5.52 3.66 1.97; C 6.11 5.02 1.93; C -0.34 2.72 2.43; C 0.63 1.97 3.27; C 0.33 1.46 4.47; C 6.15 9.88 2.02; C 5.78 8.46 1.94; C 4.32 8.28 1.95; C 5.06 1.09 4.60; C 4.75 0.31 3.55; C 4.04 0.80 2.35; C 8.43 -0.47 4.21; C 8.21 0.15 3.04; C 9.23 0.97 2.36; C 9.29 4.49 2.49; C 8.75 3.93 3.75; C 9.53 3.63 4.81; C -3.28 8.45 2.31; C -3.83 8.88 3.61; C -4.39 8.04 4.49; C 2.28 4.38 2.42; C 3.03 5.26 3.34; C 2.49 5.80 4.44"}}], "denser_layers": "With 10 copies PET-MAD's relaxations left no such layer: two copies came within bonding distance (57 starts); a copy rose out of contact with the slab (6 starts); one of the slab's atoms left its site (1 start). DFT didn't try that count. Beyond 8 in the cell further copies bind over 3.5 eV more weakly than a lone one in rev-vdW-DF2, so those rows are forced packings. A real layer may saturate well before that.", "whether_the_methods_agree_on_further_copies": {"margin_eV": 0.05, "on_each_member's_sign": {"agree": 9, "disagree": 0}, "on_each_pair's_order": {"agree": 35, "disagree": 1}}, "run_times": ["a search for a fragment's layers with the learned potential PET-MAD (156 atoms): 6,786 s on 16 vCPUs (Intel Xeon).", "anneals by molecular dynamics, and relaxations with a learned potential, and not DFT, 9 runs (84 to 148 atoms): 106 to 157 s each on one shared H100.", "relaxations with a learned potential, and not DFT, 9 runs (84 to 148 atoms): 1 to 3 s each on one shared H100.", "rev-vdW-DF2 relaxation of a slab in our DFT code, 37 runs (76 to 148 atoms): 76 to 574 s each on 16 vCPUs (AMD EPYC, Intel Xeon).", "rev-vdW-DF2 single point on a slab in our DFT code, with a search for lower electronic states, 11 runs (76 to 148 atoms): 26 to 2,177 s each on 16 vCPUs (AMD EPYC, Intel Xeon).", "r²SCAN+rVV10 single point on a slab in our DFT code, with a search for lower electronic states, 10 runs (76 to 148 atoms): 201 to 890 s each on 16 vCPUs (AMD EPYC, Intel Xeon).", "optB88-vdW single point on a slab in our DFT code, with a search for lower electronic states, 10 runs (76 to 148 atoms): 100 to 209 s each on 16 vCPUs (AMD EPYC, Intel Xeon).", "RPBE single point on a slab in our DFT code, with a search for lower electronic states, 10 runs (76 to 148 atoms): 56 to 128 s each on 16 vCPUs (AMD EPYC, Intel Xeon)."]}